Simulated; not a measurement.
{"formula": "SrPd4Sn6", "space_group": "I-42m", "property": "plasma frequency and Fermi velocity", "method": {"name": "r²SCAN", "program": "The DFT code and BoltzTraP2 26.3.1", "known_error": "In our tests on 28 metals, its plasma frequencies missed the measured ones by 13% in the median and were mostly too high, most of all in the magnets Fe and FeSn, at 1.7 and 2.6 times the measured."}, "notes": ["BoltzTraP2 interpolated the bands from 520 irreducible k-points. The sums over the Fermi surface are at 300 K, without spin–orbit coupling. The plasma frequency is Drude's, unscreened. All electrons are taken to have one mean free path λ, which isn't calculated. Correlations that make electrons heavier are left out."], "values": {"plasma_frequency_eV": 3.55, "rms_fermi_velocity_1e5_m_per_s": 5.06, "resistivity_times_mean_free_path_1e-16_ohm_m2": 21.3, "lowest_plasma_frequency_eV": 3.5, "highest_plasma_frequency_eV": 3.66, "resistivity_times_mean_free_path_along_best_axis_1e-16_ohm_m2": 19.9, "resistivity_times_mean_free_path_along_worst_axis_1e-16_ohm_m2": 22.1}, "structure": {"cell": {"a": 7.076, "c": 10.058}, "sites": [["Sr", "2a", 0, 0, 0], ["Pd", "8i", 0.1679, 0.1679, 0.4068], ["Sn", "4c", 0, 0.5, 0], ["Sn", "8i", 0.1929, 0.1929, 0.6881]], "relaxed_in": "r²SCAN", "starting_structure": "a calculated one from the Open Quantum Materials Database"}, "ground_state": {"method": "r²SCAN", "program": "dft", "energy_above_hull_meV_per_atom": 80, "magnetic_order": "none"}, "notes_on_the_results": {"notes": ["The plasma frequency is 3.50 eV in the ab plane and 3.66 along c, with a root mean square of 3.55. On their own k-mesh, these sums have 0.43 states per eV and atom at the Fermi level.", "The resistivity times λ is 22.1 × 10⁻¹⁶ Ω m² in the ab plane and 19.9 along c, with a harmonic mean of 21.3."]}, "run_times": {"this_property": ["r²SCAN single point with band energies (11 atoms, 200 k-points, bands at 40 k-points): 26 s on 4 vCPUs (AMD EPYC).", "r²SCAN single point with band energies, 6 runs (11 atoms, 200 k-points): from 17 s (bands at 84 k-points) to 48 s (bands at 520 k-points) on 16 vCPUs, summing to 3.7 min.", "BoltzTraP2, band interpolation and Boltzmann transport, 4 runs (11 atoms): from 5 s (5 bands, 40 irreducible k-points) to 7 s (6 bands, 196 irreducible k-points) on 4 vCPUs (AMD EPYC), summing to 24 s.", "Together these used 62 vCPU-minutes."]}}